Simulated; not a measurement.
{"formula": "Ti3Pd2Cu2As4", "space_group": "Pm", "property": "orbital make-up of the electronic states", "method": {"name": "r²SCAN, with Löwdin's projections of the states", "program": "our DFT code", "known_error": "In our tests on 61 crystals, our DFT code and VASP agreed within 0.05 eV on a centre and 1 point on a share nine times in ten, but another choice of orbitals often changes a share by 10 to 60% of itself, and typically moves a centre by 0.1 eV, or by 0.3 for an early metal's d and 0.7 for a metal's p."}, "notes": ["Our DFT code projects the states on free atoms' orbitals, made orthogonal by Löwdin's method, and our own script averages over energy, so counts and shares are approximate.", "A shell's centre is the mean energy of the middle 80% of its filled states, over all its element's atoms, and its marks are the means around their 10% and 90% points. Its count includes its share of the bonds, so a formally empty shell has one too.", "Energies are from the Fermi level, and states are counted down to −12 eV, or −17 for Ti 3d, As 4s and As 4p. A shell may have gaps between its marks, so its centre is a mean and needn't be a level. Weight in a distant band can pull a mark far out, and the centre too.", "Densities of states are of both spins, and are converged to about 5%, except beside narrow peaks and in dips. Those at the Fermi level are averaged over about 0.1 eV, so beside a steep edge they take in its tail.", "The rest of the states lies in shells that aren't named, such as most elements' outer s, or in no orbital, as between the atoms. Most metals' empty p shells aren't projected on, so their neighbours' counts and shares take in part of that weight."], "caution": "The crystal's structure or ground state is in some doubt; see the notes after the results.", "values": {"filled_shells": {"Ti 3d": {"electrons_per_atom": 2.9, "centre_eV": -2.25, "lower_mark_eV": -6.1, "upper_mark_eV": -0.3}, "Pd 4d": {"electrons_per_atom": 9.2, "centre_eV": -3.85, "lower_mark_eV": -5.7, "upper_mark_eV": -1.7}, "Cu 3d": {"electrons_per_atom": 9.7, "centre_eV": -3.86, "lower_mark_eV": -5.2, "upper_mark_eV": -2.5}, "As 4s": {"electrons_per_atom": 1.6, "centre_eV": -12.17, "lower_mark_eV": -13.1, "upper_mark_eV": -7.3}, "As 4p": {"electrons_per_atom": 3.9, "centre_eV": -4.26, "lower_mark_eV": -6.6, "upper_mark_eV": -1.4}}, "states_at_the_fermi_level_per_eV_per_atom": 0.47, "mean_states_per_eV_per_atom_in_ranges_from_the_fermi_level": {"−1.5 to 0 eV": 0.47, "−0.3 to 0 eV": 0.47, "0 to 0.3 eV": 0.55, "0 to 1.5 eV": 0.86}, "shares_at_the_fermi_level_percent": {"Ti 3d": 70, "As 4p": 11, "Pd 4d": 9, "Cu 3d": 4, "As 4s": 1, "the rest": 6}, "states_at_the_fermi_level_per_eV_per_atom_of_its_element": {"Ti 3d": 1.2, "Pd 4d": 0.23, "Cu 3d": 0.099, "As 4s": 0.013, "As 4p": 0.14}}, "structure": {"cell": {"a": 6.335, "b": 3.766, "c": 7.453, "beta": 91.6}, "sites": [["Ti", "1a", 0, 0, 0], ["Ti", "1a", 0.4965, 0, 0.8608], ["Ti", "1b", 0.0834, 0.5, 0.3474], ["Pd", "1a", 0.3964, 0, 0.247], ["Pd", "1b", 0.6925, 0.5, 0.1118], ["Cu", "1a", 0.908, 0, 0.6168], ["Cu", "1b", 0.1557, 0.5, 0.7244], ["As", "1a", 0.2997, 0, 0.5618], ["As", "1a", 0.801, 0, 0.3114], ["As", "1b", 0.2848, 0.5, 0.0337], ["As", "1b", 0.774, 0.5, 0.7862]], "relaxed_in": "r²SCAN", "starting_structure": "a calculated one from the Open Quantum Materials Database"}, "ground_state": {"method": "r²SCAN", "program": "our DFT code", "energy_above_hull_meV_per_atom": 63, "magnetic_order": "antiferromagnetic", "kind_of_order_is_decided_in_this_method": false}, "notes_on_the_results": {"notes": ["Within 1.5 eV of the Fermi level the density of states, per eV and atom and averaged over about 0.1 eV, is highest (1.13) at +1.40 eV. Within 1.5 eV of the Fermi level it is lowest (0.21) at −0.45 eV.", "The remaining notes are on the crystal's structure and ground state.", "The magnetic order is undecided, since the lowest states are too close to rank with confidence. DFT often gives a metal weak moments that the real one lacks, so this one's may not be real."]}, "run_times": {"this_property": ["Our DFT code, r²SCAN single point with density of states (22 atoms, 150 k-points, 891-point k-mesh for the density of states, spin-polarised): 11 min on 16 vCPUs (AMD EPYC)."]}}